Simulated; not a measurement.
{"what": "The passage of one Co atom through monolayer h-BN with no defect.", "series": ["Metals through monolayer h-BN with no defect (the metal changes)", "Co through monolayer h-BN with no defect, under biaxial tension (the strain changes)", "Co through openings in monolayer h-BN (the opening changes)", "Co through sheets with no defect (the sheet changes)"], "method": "Plane-wave PAW DFT in our DFT code, with a smooth cutoff about 510 eV, Gaussian smearing of 0.01 eV, a dipole correction and a search for lower electronic states at each minimum and top. Structures, and every value that names no other method, are from r²SCAN+rVV10 on Γ alone, at its own lattice constant. The values of HSE06+rVV10, rev-vdW-DF2, RPBE are single points at those structures, and not their own minima or saddles. HSE06's rVV10 has our DFT code's own fitted damping. RPBE has no dispersion. The periodic cell is neutral, with one guest, and the sheet free-standing, with no substrate, metal film or field. Energies are static, with no zero-point or thermal terms, and with collinear spin and no spin–orbit coupling.", "search": "The learned potential PET-MAD-S 1.6 proposed the structures: it dropped the atom on up to ten spots of each face (or of one, where they're alike) and put it at 16 random places in the sheet, all within 2.3 Å of the cell's middle, and relaxed 9 ways through, of which 2 had their minima relaxed in DFT. The minima and tops given here were then relaxed in r²SCAN+rVV10, with every atom free and the cell fixed, the tops by a climbing elastic band. The atom was also dropped on any of the usual sites that those lacked in r²SCAN+rVV10 itself. The path is the lowest over all those hops, which may be joined through copies by symmetry. Hops that looked far lower than the highest weren't climbed. No path was tried on which the atom stays behind in place of one of the sheet's, so a lower route may exist.", "lab_check": "The barriers are unchecked, as we found no measured one for a metal's passage through a known opening. Against related measurements, mostly on supported sheets or bulk crystals, r²SCAN+rVV10 missed two of our marks. Taking a top under the free atom's energy plus 0.3 eV as passable, it gave 4 of 5 reported outcomes (3 of them inferred with DFT's help), but not the only one that was blocked, Au at bilayer silica. For K on graphene it gave a binding 46% (0.46 eV) stronger, and a height just over 7% lower, than those on graphite, against marks of 25% and 7%. It met our marks on 6 bond lengths in graphene's holes (1.2% off on average; 4 are EXAFS fits of N-doped carbon powders) and on adatoms' sites and magnetism (5 of 6 right, but not Co's site).", "known_errors": "The search can miss a lower path or minimum. A second one, with other random starts and twice the effort, moved 5 of 58 random cases' barriers by over 0.1 eV: one down by 0.4 eV (53%), and four up by 8 to 14%. Another learned potential led DFT to a barrier over 0.1 eV lower in 2 of 27 (by 4 to 5%), and to such a deeper minimum in 1 of 28 (by 7% of its binding). Cells about twice as large moved 10 barriers by 0.05 eV on average (1.5% of their mean, but 45% of the smallest), and their binding energies by up to 7%, though the cases that depend most on the k-mesh weren't among them. In 4 cases VASP, on the same structures, differed by up to 0.02 eV in the barrier (at most 8%) and up to 0.13 eV in the binding energy (29% of that one).", "definitions": "A minimum counts if the guest has pulled none of the sheet's atoms from its place, or else only where no other was found. A landing is the lowest such one that an atom dropped from that side relaxed into, which can lie within the sheet, or at which the proposed paths stopped at over 0.5 Å from the middle on that side, if the way from there has the same top. A barrier is the path's top over that landing, so it leaves out the energy to get away again afterwards. The binding energy is the free atom's and the empty sheet's, less that of the deepest minimum that counts, which needn't lie on the path. A height is over the sheet's middle plane, as that lies about the atom. The solid metal is hcp Co.", "empty_sheet": {"cell": "B36N36", "unstrained_lattice_constant_A": 2.499, "faces_are_alike": true, "widest_straight_channel_radius_to_the_nuclei_A": 1.44, "buckling_A": 0.01, "cell_moment_muB": {"r²SCAN+rVV10": 0.0, "HSE06+rVV10": 0.0, "rev-vdW-DF2": 0.0, "RPBE": 0.0}, "highest_filled_and_lowest_empty_level_from_the_upper_vacuum_eV": {"r²SCAN+rVV10": [-6.04, -0.84], "HSE06+rVV10": [-6.58, -1.03]}}, "free_atom_moment_muB": {"r²SCAN+rVV10": 3.0, "HSE06+rVV10": 3.0, "rev-vdW-DF2": 3.0, "RPBE": 3.0}, "outcome": "In r²SCAN+rVV10 the cell's moment is 3 μB at the upper landing and 1 at the top, so the barrier assumes that the spin changes freely on the way.", "energies": {"barrier_from_above_eV": {"r²SCAN+rVV10": 5.49, "HSE06+rVV10": 6.22, "rev-vdW-DF2": 4.63, "RPBE": 4.53}, "binding_energy_eV": {"r²SCAN+rVV10": 0.76, "HSE06+rVV10": 0.26, "rev-vdW-DF2": 0.56, "RPBE": 0.0}, "top_over_the_free_atom_eV": {"r²SCAN+rVV10": 4.73, "HSE06+rVV10": 5.95, "rev-vdW-DF2": 4.08, "RPBE": 4.53}, "deepest_minimum_over_the_solid_metal_eV": {"r²SCAN+rVV10": 4.14}, "top_over_the_solid_metal_eV": {"r²SCAN+rVV10": 9.63}}, "agreement": {"barrier_from_above": "The 4 functionals span 1.69 eV (31% of r²SCAN+rVV10's value), and agree on the sign.", "binding_energy": "The 4 functionals span 0.76 eV (100% of r²SCAN+rVV10's value), and agree on the sign.", "top_over_the_free_atom": "The 4 functionals span 1.87 eV (40% of r²SCAN+rVV10's value), and agree on the sign."}, "rates": {"about": "log₁₀ of the passages a second of an atom at the upper landing, by Arrhenius's law with an assumed, and not calculated, attempt frequency of 10¹³ per second. It leaves out getting away on the far side, and the atom's leaving by easier ways.", "at_100_C": {"r²SCAN+rVV10": -61.1, "HSE06+rVV10": -71.0, "rev-vdW-DF2": -49.5, "RPBE": -48.2, "spread_in_decades": 22.8}, "at_400_C": {"r²SCAN+rVV10": -28.1, "HSE06+rVV10": -33.6, "rev-vdW-DF2": -21.7, "RPBE": -20.9, "spread_in_decades": 12.7}}, "landing_from_above": {"height_A": 1.83, "nearest_neighbours_A": {"B": [2.34, 2.34, 2.34], "N": [2.35, 2.35, 2.35]}, "guest_hirshfeld_moment_muB": 2.78, "guest_bader_charge_e": 0.12, "largest_move_of_a_sheet_atom_A": 0.05, "cell_moment_muB": {"r²SCAN+rVV10": 3.0, "HSE06+rVV10": 3.0, "rev-vdW-DF2": 3.0, "RPBE": 3.0}, "highest_filled_and_lowest_empty_level_from_the_upper_vacuum_eV": {"r²SCAN+rVV10": [-3.98, -2.11], "HSE06+rVV10": [-3.94, -1.97]}}, "top_of_the_path": {"height_A": -0.0, "nearest_neighbours_A": {"N": [1.8, 1.92], "B": [1.82, 1.9]}, "guest_hirshfeld_moment_muB": 1.09, "guest_bader_charge_e": 0.37, "sheet_bonds_opened": ["B–N from 1.44 to 3.16 Å", "B–N from 1.44 to 2.71 Å"], "largest_move_of_a_sheet_atom_A": 1.78, "cell_moment_muB": {"r²SCAN+rVV10": 1.0, "HSE06+rVV10": 1.0, "rev-vdW-DF2": 1.0, "RPBE": 1.0}, "highest_filled_and_lowest_empty_level_from_the_upper_vacuum_eV": {"r²SCAN+rVV10": [-4.72, -2.97], "HSE06+rVV10": [-5.69, -2.58]}, "energy_of_bending_the_sheet_alone_eV": 10.28}, "path": {"about": "From above to below, in r²SCAN+rVV10. Energies count from the landing from above, and the images' include the smearing's entropy.", "steps": [{"minimum_eV": 0.0, "height_A": 1.83, "nearest_neighbours_A": {"B": [2.34, 2.34, 2.34], "N": [2.35, 2.35, 2.35]}}, {"hop": "climbed", "top_eV": 5.49, "images_height_A": [1.83, 1.83, 1.73, 1.08, -0.0, -0.89, -1.29, -1.91, -1.83], "images_eV": [0.0, 0.19, 1.21, 5.02, 5.49, 4.62, 4.55, 0.22, 0.0], "images_cell_moment_muB": [3.0, 3.0, 3.0, 1.0, 1.0, 1.0, 1.0, 3.0, 3.0]}, {"minimum_eV": 0.0, "height_A": -1.83, "nearest_neighbours_A": {"B": [2.34, 2.34, 2.34], "N": [2.35, 2.35, 2.35]}}], "higher_paths_tops_eV": [6.43]}, "structures": {"about": "Cartesian positions in Å, from r²SCAN+rVV10, of the guest and of 24 of the sheet's atoms about its way.", "cell": [[14.996, 0.0, 0.0], [-7.498, 12.987, 0.0], [0.0, 0.0, 14.0]], "empty": ["B 0.00 1.44 0.00", "N 1.25 0.72 0.00", "B -1.25 3.61 0.00", "N 0.00 2.89 0.00", "B 2.50 -2.89 0.00", "B 1.25 -0.72 0.00", "N 2.50 -1.44 0.00", "B 2.50 1.44 0.00", "N 3.75 0.72 0.00", "B 1.25 3.61 0.00", "N 2.50 2.89 0.00", "B 3.75 -0.72 0.00", "N -3.75 0.72 0.00", "B -2.50 -2.89 0.00", "N -1.25 -3.61 0.00", "B -3.75 -0.72 0.00", "N -2.50 -1.44 0.00", "B -2.50 1.44 0.00", "N -1.25 0.72 0.00", "N -2.50 2.89 0.00", "B 0.00 -2.89 0.00", "N 1.25 -3.61 0.00", "B -1.25 -0.72 0.00", "N 0.00 -1.44 0.00"], "landing_from_above": ["Co 0.00 0.00 1.80", "B 0.00 1.46 -0.03", "N 1.25 0.72 -0.05", "B -1.25 3.61 -0.01", "N 0.00 2.90 -0.04", "B 2.50 -2.89 -0.01", "B 1.26 -0.73 -0.03", "N 2.51 -1.45 -0.04", "B 2.51 1.45 -0.01", "N 3.75 0.72 -0.01", "B 1.25 3.61 -0.01", "N 2.50 2.89 -0.01", "B 3.75 -0.72 -0.01", "N -3.75 0.72 -0.01", "B -2.50 -2.89 -0.01", "N -1.25 -3.61 -0.01", "B -3.75 -0.72 -0.01", "N -2.51 -1.45 -0.04", "B -2.51 1.45 -0.01", "N -1.25 0.72 -0.05", "N -2.50 2.89 -0.01", "B 0.00 -2.90 -0.01", "N 1.25 -3.61 -0.01", "B -1.26 -0.73 -0.03", "N 0.00 -1.45 -0.05"], "top_of_the_path": ["Co 0.19 0.67 -0.35", "B 0.45 1.91 -1.66", "N 1.49 1.05 -1.72", "B -1.25 3.63 -0.54", "N 0.02 3.15 -1.16", "B 2.47 -2.91 0.17", "B 1.14 -0.89 0.15", "N 2.44 -1.45 0.01", "B 2.60 1.54 -0.92", "N 3.72 0.73 -0.46", "B 1.31 3.75 -0.71", "N 2.55 2.98 -0.65", "B 3.69 -0.71 -0.21", "N -3.74 0.70 0.24", "B -2.53 -2.94 0.55", "N -1.28 -3.67 0.57", "B -3.77 -0.74 0.40", "N -2.55 -1.50 0.60", "B -2.46 1.40 0.22", "N -1.30 0.66 0.65", "N -2.43 2.83 -0.20", "B -0.02 -2.97 0.56", "N 1.24 -3.65 0.36", "B -1.32 -0.78 0.68", "N -0.03 -1.54 0.67"]}, "run_times": ["relaxation with r²SCAN+rVV10 in our DFT code (2 atoms): 4 s on 8 vCPUs (AMD EPYC).", "starting structures, relaxed by the learned potential PET-MAD-S 1.6 (72 atoms): 69 s on 4 vCPUs (AMD EPYC).", "r²SCAN+rVV10 relaxations in our DFT code, with searches for lower electronic states, 8 runs (72 to 73 atoms): 25 to 342 s each on 16 vCPUs (AMD EPYC).", "a search for resting places and paths, by the learned potential PET-MAD-S 1.6 (73 atoms): 375 s on 8 vCPUs (AMD EPYC).", "r²SCAN+rVV10 climbing elastic band in our DFT code, with a search for lower electronic states at its top, 2 runs (73 atoms): 555 to 746 s each on 16 vCPUs (AMD EPYC).", "single points in our DFT code, with searches for lower electronic states, by r²SCAN+rVV10, rev-vdW-DF2, RPBE, 4 runs (1 to 73 atoms): 69 to 174 s each on 16 vCPUs (AMD EPYC).", "HSE06+rVV10 single point in our DFT code, started from r²SCAN+rVV10's, with searches for lower electronic states, 3 runs (1 to 73 atoms): 20 to 36 s each on one H200.", "HSE06+rVV10 single point in our DFT code, started from r²SCAN+rVV10's, with searches for lower electronic states (73 atoms): 29 s on one H100.", "single points in our DFT code, with searches for lower electronic states, by r²SCAN+rVV10 (72 atoms): 55 s on 16 vCPUs (AMD EPYC).", "r²SCAN+rVV10 relaxation of the solid metal in our DFT code (2 atoms): 12 s on 8 vCPUs (AMD EPYC)."]}